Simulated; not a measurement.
{"formula": "Ta2WSe6", "space_group": "C2/m", "property": "electric field gradients and quadrupole couplings", "method": {"name": "r²SCAN+rVV10", "program": "dft", "known_error": "In our tests on 74 crystals, 83 quadrupole couplings of various elements lay typically 10% from the measured ones, and within 25% four times in five, though small ones can be far off."}, "notes": ["The gradients are for atoms at rest. Vzz is the tensor's principal value of largest size. A coupling is the size of eQVzz/h, for the isotope's tabulated quadrupole moment Q (Stone, IAEA, INDC(NDS)-0833, 2021). A site's number counts its element's sites in the structure's order.", "Spin–orbit coupling is left out, which can move the gradients at and beside Ta and W. In our tests it moved some heavy elements' by next to nothing, and Bi's in Bi₂Se₃ by over half.", "We haven't compared a gradient at W with measurement, so the known error doesn't cover it."], "caution": "Some of these results are doubtful; see the notes after them.", "values": {"sites": {"Ta": {"Vzz_1e21_V_per_m2": -16.0, "asymmetry": 0.09, "Vzz_axis": "at 42° to its shortest bond (to Se)", "isotope": "181Ta", "quadrupole_coupling_size_MHz": 1226, "highest_NQR_line_MHz": 263}, "W": {"Vzz_1e21_V_per_m2": -19.4, "asymmetry": 0.69}, "Se1": {"Vzz_1e21_V_per_m2": 13.4, "asymmetry": 0.36}, "Se2": {"Vzz_1e21_V_per_m2": -5.36, "asymmetry": 0.78}, "Se3": {"Vzz_1e21_V_per_m2": -16.0, "asymmetry": 0.08}}}, "structure": {"cell": {"a": 16.442, "b": 3.444, "c": 7.513, "beta": 111.42}, "sites": [["Ta", "4i", 0.3527, 0, 0.7094], ["W", "2a", 0, 0, 0], ["Se", "4i", 0.1679, 0, 0.0628], ["Se", "4i", 0.1738, 0, 0.5669], ["Se", "4i", 0.4907, 0, 0.2499]], "relaxed_in": "r²SCAN+rVV10", "starting_structure": "a calculated one from the Alexandria database"}, "ground_state": {"method": "r²SCAN+rVV10", "program": "dft", "energy_above_hull_meV_per_atom": 61, "magnetic_order": "none"}, "notes_on_the_results": {"notes": ["By Löwdin's projections, Ta's d orbitals hold 3.85 electrons, and dxy + dx²−y² − (dxz + dyz)/2 − dz² is −0.13, with z along the axis of Vzz. These counts move charge from anions to cations, so they compare only between sites with like neighbours, and to about 0.03 electron. A positive imbalance makes Vzz more positive, but uneven p orbitals, which aren't counted, often outweigh it.", "At W, Se1, Se2 and Se3, a coarser mesh of k-points may change the gradient by up to a quarter, or by 0.04 × 10²¹ V/m² where it is small."]}, "run_times": {"this_property": ["r²SCAN+rVV10 single point with electric field gradients, 2 runs (9 atoms): 25 s (1,120 k-points) and 36 s (2,112 k-points) on 16 vCPUs (AMD EPYC).", "r²SCAN+rVV10 single point (9 atoms, 450 k-points): 21 s on 16 vCPUs (AMD EPYC).", "Together these used 22 vCPU-minutes."]}}